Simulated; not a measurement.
{"material": "amorphous C₄₇Si₄₆H₇ at 2.418 g/cm³", "nominal_atomic_percent": {"C": 47.0, "H": 7.0, "Si": 46.0}, "how_its_cells_were_made": "Learned potentials (NEPs) cooled 6 melts of about 105 atoms (starting temperature 3400 to 3900 K) at 7.7 to 140 K/ps, at the stated density. Of several coolings of each, the amorphous one of lowest energy was annealed by the learned potential PET-MAD. The amorphous ones were 6 from the NEP fitted to PBEsol. VASP, in r²SCAN+rVV10 without spin, then relaxed each glass's atoms at 0 K. Springs hindered gas molecules from forming while it was hot. The density is an input. So fast a quench leaves far more dangling bonds than a real film has, and the composition may really crystallise or unmix.", "cell": "Number 3 of 6. One cell's values scatter about the glass's.", "atoms_in_the_cell": {"C": 49, "H": 8, "Si": 48}, "structure": {"method": "A learned potential's quench, last relaxed in r²SCAN+rVV10 by our DFT code.", "cubic_cell_side_angstrom": 11.012, "positions_angstrom": {"C": [[4.17, 6.2, 10.92], [5.78, 4.76, 4.72], [8.28, 6.78, 4.3], [3.1, 5.3, 2.87], [1.99, 0.71, 0.2], [7.3, 9.61, 3.5], [8.69, 3.82, 5.17], [2.01, 7.98, 2.84], [2.71, 4.14, 7.16], [10.27, 2.81, 8.78], [4.43, 3.22, 9.8], [10.07, 3.86, 0.56], [5.2, 8.33, 8.63], [0.91, 5.98, 0.87], [1.1, 8.61, 10.84], [8.81, 6.33, 1.4], [0.01, 5.4, 3.64], [9.03, 9.32, 5.91], [1.58, 6.96, 5.57], [0.31, 2.6, 5.79], [5.97, 10.49, 6.2], [1.3, 8.36, 5.74], [2.17, 3.49, 0.58], [2.44, 6.98, 8.29], [6.26, 7.52, 5.8], [5.78, 6.98, 2.47], [8.42, 1.33, 6.65], [4.06, 2.42, 3.67], [5.42, 5.37, 8.06], [7.25, 2.82, 9.27], [5.44, 2.58, 6.83], [4.66, 9.34, 0.36], [9.61, 0.69, 3.98], [2.59, 10.0, 8.6], [5.78, 4.23, 1.72], [0.26, 0.03, 6.71], [1.49, 3.04, 1.94], [6.62, 1.73, 3.99], [10.74, 5.37, 6.94], [4.5, 10.56, 3.36], [8.09, 4.15, 6.62], [10.44, 8.63, 3.12], [5.06, 1.42, 0.84], [1.51, 0.23, 3.63], [5.11, 0.45, 8.93], [8.67, 5.55, 9.13], [3.2, 0.91, 6.13], [0.34, 5.83, 10.42], [10.57, 8.12, 8.32]], "H": [[9.8, 0.97, 2.93], [4.25, 9.51, 3.55], [3.08, 8.05, 2.63], [1.17, 1.23, 10.67], [9.41, 3.04, 0.86], [6.22, 8.18, 9.01], [9.95, 8.71, 9.02], [1.87, 3.66, 4.56]], "Si": [[9.49, 6.71, 7.71], [4.55, 9.85, 9.49], [8.2, 7.61, 5.97], [7.63, 5.02, 4.18], [0.81, 7.87, 1.43], [0.15, 4.52, 1.96], [7.23, 2.66, 7.37], [9.51, 4.32, 7.93], [1.68, 5.69, 7.08], [10.33, 1.67, 7.18], [9.67, 6.82, 3.06], [7.83, 10.62, 6.47], [6.18, 10.85, 4.19], [0.4, 3.82, 10.24], [1.09, 9.18, 3.87], [3.33, 0.73, 4.24], [6.91, 4.79, 9.27], [1.91, 10.04, 10.32], [10.76, 9.25, 6.77], [5.21, 8.74, 6.75], [4.91, 0.82, 7.1], [0.23, 0.91, 4.91], [9.07, 9.81, 3.89], [9.5, 5.59, 10.87], [6.76, 7.87, 3.85], [8.85, 1.98, 9.83], [3.37, 2.2, 10.97], [7.25, 5.55, 1.98], [4.88, 10.7, 1.5], [5.54, 2.44, 2.38], [8.35, 1.92, 4.74], [1.42, 1.16, 1.98], [4.96, 5.38, 3.08], [2.67, 3.56, 3.34], [0.93, 7.38, 9.45], [4.36, 3.81, 7.95], [4.23, 6.68, 8.97], [1.74, 6.34, 3.76], [6.13, 5.67, 6.32], [10.53, 4.36, 5.27], [4.9, 7.61, 0.94], [5.69, 1.83, 9.94], [2.04, 2.55, 6.68], [2.69, 5.36, 0.95], [1.99, 0.37, 7.46], [5.26, 4.61, 10.94], [5.4, 2.91, 4.96], [2.72, 8.58, 7.3]]}}, "density": {"method": "It's an input.", "g_per_cm3": 2.42}, "pressure": {"method": "The static pressure at that density, in r²SCAN+rVV10 by our DFT code.", "known_error": "It was within 1.5 GPa of VASP's in 19 films. It depends on the quench, and isn't a prediction of a deposited film's stress.", "gpa": -9.5}, "thermal_conductivity": {"method": "Calculated by the harmonic theory of Allen and Feldman, in r²SCAN+rVV10 without spin, by our plane-wave PAW DFT code. That relaxed the cell's atoms again at its volume, to 0.003 eV/Å, and found its force constants by perturbation theory, at 500 eV and the k-point (¼, ¼, ¼). They were interpolated to 4×4×4 wavevectors. The long-ranged forces of the Born charges are left out in this cell, where the filled and empty levels at that k-point, which may be a defect's, lie within 0.5 eV, and the levels there are smeared by 0.05 eV. A mode's diffusivity sums its couplings to the others by the heat flux, and we gave that sum's delta function a Gaussian's standard deviation of 1.7 meV, which is four spacings of the lower half of the modes. The modes have Bose–Einstein statistics, and the structure is frozen at every temperature. Anharmonicity, the long free paths of sound waves, any electrons' heat and a film's interfaces are left out.", "known_error": "It failed its check, and can read far too low. For 17 films of silicon nitride, silicon and carbon at room temperature, it gave a median 0.7 of the measured value, and 0.4 to 1.0 for eight in ten. It told them apart no better than one constant does. Hydrogenated silicon came out at a third of the measured value, and a bulk diamond-like carbon at under a tenth. Three carbon films read 0.8 to 1.5 at room temperature, and 0.4 to 0.9 at 100 K.", "cautions": ["Some of these results are doubtful; see the notes after them."], "at_300_k_w_per_m_k": 1.05, "along_x_y_and_z_at_300_k_w_per_m_k": [0.93, 1.2, 1.03], "by_temperature_w_per_m_k": {"100 K": 0.437, "150 K": 0.684, "200 K": 0.856, "250 K": 0.974, "300 K": 1.05, "400 K": 1.15, "500 K": 1.21, "600 K": 1.24}, "notes_on_the_results": {"cautions": ["In this cell, halving or doubling the Gaussian changes the value at 100 K by 19%."]}}, "run_times": ["r²SCAN+rVV10 relaxation, perturbation theory and Allen–Feldman sums in our DFT code (105 atoms): 485 s on 16 vCPUs (AMD EPYC)."]}